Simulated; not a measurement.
{"formula": "Sr3AsN", "space_group": "Pnma", "property": "large polarons", "method": {"name": "r²SCAN+rVV10, by Fröhlich's model and Feynman's solution of it, from the band masses, the Born charges and the vibrations at Γ, with the response to a field in r²SCAN", "program": "our DFT code", "known_error": "In our tests on six simple semiconductors and halides, the electrons' coupling lay within 20% of the value that follows from measurements in five (listed by Devreese, arXiv:cond-mat/0004497) and was half of it in CuCl (whose measured phonon we took from memory), and holes, edges of d or f bands and compounds of Pb, Bi or Po weren't tested."}, "notes": ["Spin–orbit coupling is left out. Where an edge is made of the levels of As, other than s levels, it can change that carrier's mass severalfold, and the other values change with the mass.", "Masses are in electron masses, at the polar phonons' energy from each band edge, and α is the Fröhlich coupling. The model leaves out short-range forces, which can trap a carrier whatever its α.", "The remaining notes are on the crystal's structure and ground state.", "The gap in r²SCAN+rVV10 is typically 20 to 30% too narrow, by our tests."], "caution": "Some of these results are doubtful; see the notes after them.", "values": {"electron_frohlich_coupling": 1.45, "electron_polaron_binding_meV": 51, "electron_polaron_mass_m_e": 0.67, "hole_frohlich_coupling": 1.78, "hole_polaron_binding_meV": 63, "hole_polaron_mass_m_e": 1.3, "mean_longitudinal_polar_phonon_meV": 34}, "structure": {"cell": {"a": 7.204, "b": 10.139, "c": 7.126}, "sites": [["Sr", "4c", 0.0159, 0.25, 0.0636], ["Sr", "8d", 0.21, 0.0336, 0.7096], ["As", "4c", 0.4642, 0.25, 0.9929], ["N", "4a", 0, 0, 0]], "relaxed_in": "r²SCAN+rVV10", "starting_structure": "a calculated one from the Open Quantum Materials Database"}, "ground_state": {"method": "r²SCAN+rVV10", "program": "our DFT code", "energy_above_hull_meV_per_atom": 0, "magnetic_order": "none"}, "notes_on_the_results": {"notes": ["ε∞ is 6.98 and ε₀ is 22.8, and 1/ε∞ − 1/ε₀, as a mean over directions, is 0.0995. The longitudinal polar modes that screen most lie between 16 and 50 meV. One mean stands for them only roughly.", "Electrons, at Γ: the conductivity mass is 0.51, and α uses ⟨√m⟩² = 0.51. Summed over the polar modes, α is 1.45, and with a mean phonon of 34 meV the length √(ħ/2mω) is 14.8 Å. The polaron is bound by 51.0 meV, and its mass is 0.67.", "Holes, at Γ: the conductivity mass is 0.88, and α uses ⟨√m⟩² = 0.76, over 3 bands. Summed over the polar modes, α is 1.78, and with a mean phonon of 34 meV the length √(ħ/2mω) is 12.0 Å. The polaron is bound by 62.9 meV, and its mass is 1.3. The bands' mixing, which is left out, would make the polaron heavier. By direction and band, the masses run from about 0.27 to 1.3 or more, so one mass stands for them only roughly.", "Each band within 0.12 eV of an edge is calculated out to 0.4 Å⁻¹ from it, and interpolated smoothly between the calculated directions. The conductivity mass is from the carriers' mean squared speed in those bands, by Boltzmann's weights. Their kT is set to two fifths of the phonons' energy, so that a parabolic band's current would be carried at that energy.", "For the coupling and the range of masses, a band is taken as a parabola in each direction, which understates α and the polaron's mass where it flattens further out. Where it doesn't reach the phonons' energy, the parabola is fitted where it comes nearest to that, and is rough. In the coupling, a split-off band counts by its Boltzmann factor at 300 K, or is left out if it's over 0.04 eV away and flat in some direction. A polaron's mass is the conductivity mass times the factor that Feynman's whole solution gives for the ellipsoid that best fits its band.", "With so narrow a calculated gap, ε∞ and a light band's mass can be far off, and the polarons' values with them.", "The remaining notes are on the crystal's structure and ground state.", "An estimate puts this formula's other structure higher. It rests on a stored DFT result in VASP's r²SCAN+rVV10, shifted by a fit to the scale of our DFT code's r²SCAN+rVV10. Only the shift depends on a structure that a learned potential relaxed."]}, "run_times": {"this_property": ["Our DFT code, r²SCAN+rVV10 finite-difference Γ-point phonons with their ground state (20 atoms, 54 k-points): 4.6 min on 16 vCPUs (Intel Xeon).", "Our DFT code, r²SCAN DFPT permittivity and Born charges with their ground state (20 atoms, 54 k-points, further k-points of its own for the field's response): 53 s on 16 vCPUs (AMD EPYC).", "Our DFT code, r²SCAN+rVV10 single point with band energies (20 atoms, 24 k-points, bands at 56 k-points): 9 s on 16 vCPUs (AMD EPYC).", "Together these used 90 vCPU-minutes."]}}